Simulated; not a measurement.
{"property": "binding energies and charge levels of a defect pair", "host": "silicon", "formula": "Si", "space_group": "Fd-3m", "defect": "Al on a site of Si next to an interstitial Cu", "symbol": "Al_Si–Cu_i", "method": "The defects' values and the gaps are calculated by DFT, and not measured. The main ones are the hybrid HSE06's, with r²SCAN's beside them where those were obtained. The program is the DFT code, a plane-wave PAW code, at 420 eV, with one mean-value k-point in each supercell. In every functional the cell is held at r²SCAN's lattice, and the host's sites and the distances between them are r²SCAN's. At each charge r²SCAN relaxed many starts in the small cell (sites, bonds made or broken, spins and random moves), and the best of those in the main cell. HSE06 then relaxed the best few at the charges that might be stable, with further starts where a carrier might settle on one atom. In the main cell the lowest states' energies add r²SCAN's change from that k-point to a 2×2×2 mesh. Charged cells have Kumagai and Oba's correction (Phys. Rev. B 89, 195205), by our own code, with the static permittivity. Band edges are the perfect crystal's in the same functional, a hybrid's from a coarse mesh plus r²SCAN's change to a fine one, and they aren't shifted to the measured gap. As a check of the size, r²SCAN's lowest structures were relaxed again in the large cell. There is no spin–orbit coupling, dispersion term or vibrational energy. Each run's spin is collinear and fixed. Open shells with no net spin were tried only on dangling bonds in a covalent crystal, or where some moments had turned over by themselves. Holes on separate anions were mostly tried only with parallel spins, so their net spin is undecided.", "known_error": "Against 60 measured levels of pairs, most of them in Si and none a deep one in an oxide, this method's HSE06 missed by 0.09 eV on average and by at most 0.42, so close levels or spins may be in the wrong order, and 14 of the 60 came out metastable or at or beyond a band's edge. Against 18 measured binding energies HSE06 missed by 0.21 eV on average and by at most 0.74, nearly always binding too strongly. Other functionals' values weren't checked against measurements. Levels in wide-gap oxides and nitrides are probably less sure, since they move with the share of exact exchange. The large cell moved about 95% of r²SCAN's levels and bindings by 0.09 eV or less, though it tends to move a layered host's further. Searching 61 defects again, with three times the random moves, found a lower state in HSE06 for 5 of them, by 0.2 to 0.5 eV, and at 7 of 183 stable charges.", "definitions": "The two parts are nearest neighbours of their kinds of site, and an interstitial lies beside its partner or on an atom beside it. A binding energy is the separate parts' energy less the pair's, so it's positive where they attract. At a fixed charge the parts share it in the cheapest way that their counted states allow, which may leave a hole (h⁺) or an electron (e⁻) to the crystal. At a given Fermi level each has its own stable charge, and electrons come and go at that level. A neutral defect is the lowest of its neutral state and its charged ones with their carriers given to the crystal, at the band's edge or self-trapped. Each charge has the lowest sites, shape and spin that were found for it, so a level may join states on unlike sites. Levels are thermodynamic. Stable charges, structures and unlabelled values are HSE06's. A level at or just beyond an edge is of a localised state, and may lie inside the real gap, above all where HSE06's is too narrow. Another functional's values are for the same charges, from its own valence band, and may lie outside its own gap. They're left out where no such state was obtained in it, or its lowest isn't counted. A state isn't counted if a carrier has over 30% of its weight spread on the far half of the atoms, so shallow, hydrogen-like levels are missing, and such a donor or acceptor shows as charged across the gap. Nor is one in which the host breaks down at an extreme charge, by joining its anions with more holes than the parts bring or by further atoms leaving their sites, though most that have a milder charge's shape do count, as do most pairs with v_O at +2. Such states weren't searched in full. A state's energy is its cell's less the perfect cell's, with its electrons exchanged at the valence band's top and no reservoir for its atoms. Its nearest atoms are in Å from its middle. An atom's moment is the spin in its share of the cell, which can be a neighbour's dangling bond's. A small v is a vacancy.", "notes_with_values_in_HSE06_unless_they_name_another_method": [], "band_gap_eV": {"HSE06": 1.14, "r2SCAN": 0.77}, "binding_energies": {"at_fixed_charge": [{"reaction": "Al_Si(-1) + Cu_i(+1) → Al_Si–Cu_i(0)", "binding_eV": {"HSE06": 0.61, "r2SCAN": 0.59, "r2SCAN_in_the_large_cell": 0.59}}], "by_fermi_level_in_HSE06": [{"fermi_level": "the valence band's top", "reaction": "Al_Si(-1) + Cu_i(+1) → Al_Si–Cu_i(0)", "binding_eV": {"HSE06": 0.61}}, {"fermi_level": "mid-gap", "reaction": "Al_Si(-1) + Cu_i(+1) → Al_Si–Cu_i(0)", "binding_eV": {"HSE06": 0.61}}, {"fermi_level": "the conduction band's bottom", "reaction": "Al_Si(-1) + Cu_i(0) → Al_Si–Cu_i(0) + e⁻", "binding_eV": {"HSE06": 0.5}}], "between_neutral_defects_in_HSE06": {"binding_eV": {"HSE06": 1.64}, "with_their_carriers_in_the_crystal": ["Al_Si(-1)"]}}, "stable_charges_in_HSE06": [0], "charge_transition_levels": [], "parts_alone": {"Al_Si": {"stable_charges_in_HSE06": [-1], "charge_transition_levels": []}, "Cu_i": {"stable_charges_in_HSE06": [1, 0], "charge_transition_levels": [{"transition": "(+1/0)", "above_valence_band_eV": {"HSE06": 1.03, "r2SCAN": 0.65, "r2SCAN_in_the_large_cell": 0.64}, "below_conduction_band_in_HSE06_eV": 0.11}]}}, "states": [{"method": "HSE06, with r²SCAN's change to the finer mesh in its energy", "charge": 0, "stable_for_fermi_levels_eV": [0.0, 1.14], "net_spin_μB": 0, "structure": "One Al lies on a 4-fold site of Si, with 4 Si at 2.36 to 2.48 Å and 1 Cu at 2.38 Å. One Cu lies between the sites, with 1 Al at 2.38 Å and 9 Si at 2.49 to 2.85 Å. Those two atoms are 2.38 Å apart.", "energy_eV": {"HSE06": -6524.189}, "of_which_Kumagai_Oba_correction_eV": 0, "nearest_atoms": ["Al -0.68 0.69 -0.69", "Cu 0.68 -0.69 0.69", "Si -2.05 2.06 -2.05", "Si 0.82 1.97 0.81", "Si 0.82 -0.81 -1.96", "Si -1.96 -0.81 0.81", "Si -0.61 -2.19 2.20", "Si 2.20 -2.19 -0.61", "Si 2.20 0.62 2.19", "Si 0.79 -3.52 0.79", "Si 0.79 -0.79 3.52", "Si 3.53 -0.79 0.79"], "next_state_found": {"method": "HSE06, with r²SCAN's change to the finer mesh in its energy", "higher_by_eV": {"HSE06": 0.06}, "net_spin_μB": 0, "structure": "One Al lies on a 4-fold site of Si, with 4 Si at 2.41 to 2.49 Å and 1 Cu at 2.60 Å. One Cu lies between the sites, with 9 Si at 2.38 to 2.89 Å and 1 Al at 2.60 Å. Those two atoms are 2.60 Å apart."}}], "search": {"charges_tried": [-2, -1, 0, 1, 2], "r2SCAN_relaxations_in_the_small_cell": 270, "r2SCAN_relaxations_in_the_main_cell": 12, "HSE06_relaxations": 7}, "host_crystal": {"lattice": "relaxed in r²SCAN", "primitive_cell_Å": ["0.0000 2.7221 -2.7221", "-2.7221 -2.7221 0.0000", "0.0000 2.7221 2.7221"], "atoms_Å": ["Si -2.0415 0.6805 -2.0416", "Si -0.6805 2.0416 2.0416"], "static_permittivity_in_r2SCAN_xx_yy_zz": [11.7, 11.7, 11.7], "supercells": {"small": {"atoms": 64, "nearest_image_Å": 10.9}, "main": {"atoms": 216, "nearest_image_Å": 16.3, "matrix": [[-3, -6, -3], [-3, 0, 3], [-3, 0, -3]], "k_point": [0.23, -0.23, -0.25]}, "large": {"atoms": 512, "nearest_image_Å": 21.8}}}, "run_times": ["search of many r²SCAN relaxations, four at a time, in the small cell, 9 runs (64 to 65 atoms): 233 to 918 s each on 16 vCPUs (AMD EPYC).", "r²SCAN relaxation, in the main cell, 13 runs: 70 to 463 s each on 8 vCPUs (AMD EPYC, Intel Xeon).", "HSE06 band edges, in the primitive cell (2 atoms): 7 s on 32 vCPUs (AMD EPYC).", "r²SCAN band edges, in the primitive cell, 2 runs (2 atoms): 6 to 14 s each on 32 vCPUs (AMD EPYC).", "HSE06 relaxation, in the main cell, 8 runs: 7 to 17 s each on one H100.", "r²SCAN single point, in the main cell on 2×2×2 k-points, 13 runs: 87 to 432 s each on 16 vCPUs (AMD EPYC).", "r²SCAN single point, in the main cell, 5 runs: 65 to 160 s each on 8 vCPUs (AMD EPYC).", "r²SCAN relaxation, in the large cell: 113 s on 32 vCPUs (AMD EPYC).", "r²SCAN relaxation, in the large cell, 2 runs: 9 to 15 s each on one H100."]}